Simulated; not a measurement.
{"material": "amorphous Ge₄₄S₂₃Te₂₂Se₁₁", "family": "selector and phase-change alloys", "design": {"base": "Ge", "second": "Te", "second_percent": 22, "third": "S", "third_percent": 23, "fourth": "Se", "fourth_percent": 11}, "nominal_atomic_percent": {"Ge": 44.0, "S": 23.0, "Se": 11.0, "Te": 22.0}, "method": "One cell of this glass, which learned potentials quenched from the melt and DFT then relaxed. One cell's values scatter about the glass's. The melts were cooled under a load, which was chosen to bring six trial glasses near their measured densities. So fast a quench leaves more disorder than a real glass has, and the composition may really crystallise or unmix. VASP then calculated the cells in r²SCAN+rVV10 at one k-point, without spin. A cell counts as relaxed if no force is over 0.15 eV/Å. A learned potential proposes how the ions follow a strain or a field, and directions in which it slides are pinned. That can leave one cell's modulus a fifth too high. The moduli are Voigt's averages, an upper bound. Neighbours are counted within 0.4 Å of the sum of their covalent radii but not across four-membered rings, and their means are over the atoms. The mean bond length averages each kind of bond's median. The formation energy is from the elements' crystals and molecules, whose runs had their own cutoff and k-meshes, with no correction. The electrons' responses are plain r²SCAN's. The spectrum is of independent electrons on a finer mesh, with the empty bands raised by HSE06's shift. Tauc's line is fitted where α is 100,000 to 400,000 per cm. The index is at 1550 nm, from that spectrum alone. The index leaves out the defects' absorption, below the Tauc gap or under 0.25 eV in r²SCAN. A nearly gapless cell's index can be a fifth from the others'.", "check_against_measurements": {"summary": "Against measurements on chalcogenide films and glasses, this method's mean error, and its root-mean-square error in a change, were: density 3% low and 4% (32 cases, and 1 with no value); Young's modulus 14% low and 20% (32 cases); index 7% high and 11% (18 cases); dielectric constant κ 4% high and 24% (8 cases, and 2 with no value); Tauc gap 22% low and 29% (27 cases). Over amorphous materials of all sorts, they were 1% high and 2% for 50 bond lengths, and 1% high and 13% for 53 coordination numbers. Between like materials the Tauc gap did no better than predicting no change. There were too few cases to judge dielectric constant κ. No formation energy or thermal conductivity was compared.", "properties": {"density": {"bar": "met", "least_change_taken_as_resolved": "10%"}, "Young's modulus": {"bar": "missed, with an error in a change of 20%, against a bar of 13% and 44% for predicting no change", "least_change_taken_as_resolved": "22%"}, "refractive index": {"bar": "missed, with an error in a change of 11%, against a bar of 3.5% and 22% for predicting no change", "least_change_taken_as_resolved": "13%"}, "mean bond length": {"bar": "missed, with an error in a change of 2.7% among films, against a bar of 2% and 22% for predicting no change", "least_change_taken_as_resolved": "4%"}, "mean coordination number": {"bar": "missed, with an error in a change of 13% (15% among films), against a bar of 10% and 69% for predicting no change", "least_change_taken_as_resolved": "17%"}}, "failed": {"Tauc gap, between like materials": "an error in a change of 29%, against a bar of 9% and 24% for predicting no change"}}, "atoms_in_the_cell": {"Ge": 44, "S": 23, "Se": 11, "Te": 22}, "density_g_per_cm3": 4.48, "youngs_modulus_gpa": 21.231, "mean_coordination": 2.86, "mean_bond_length_angstrom": 2.488, "formation_energy_ev_per_atom": -0.093, "bulk_modulus_gpa": 18.711, "shear_modulus_gpa": 8.098, "failures": [], "structure_from_the_learned_potential": {"cubic_cell_side_angstrom": 14.053, "positions_angstrom": {"Ge": [[6.584, 9.831, 1.813], [10.268, 4.295, 5.619], [10.243, 13.014, 9.047], [8.191, 3.98, 7.112], [6.587, 5.023, 0.13], [6.276, 10.893, 6.614], [2.59, 1.067, 5.719], [13.484, 6.954, 1.352], [1.407, 3.794, 2.096], [9.52, 3.964, 10.837], [5.429, 0.158, 13.06], [12.306, 6.099, 9.705], [6.819, 0.192, 7.145], [1.977, 14.04, 11.399], [2.176, 8.285, 2.025], [0.854, 7.944, 12.023], [0.926, 6.393, 5.079], [8.017, 1.73, 0.702], [1.622, 10.444, 8.136], [12.099, 5.33, 3.037], [11.096, 0.116, 0.047], [10.404, 9.561, 10.417], [3.257, 7.224, 8.137], [3.545, 10.765, 11.49], [2.786, 13.238, 1.047], [4.519, 5.923, 6.373], [12.0, 2.898, 6.696], [13.048, 11.487, 2.212], [0.359, 0.058, 5.99], [4.388, 3.451, 6.469], [4.659, 5.533, 11.092], [8.277, 6.622, 3.414], [3.132, 11.873, 4.358], [13.085, 10.878, 8.33], [5.134, 7.88, 11.516], [6.027, 12.657, 9.955], [7.766, 7.092, 9.224], [9.68, 11.186, 2.992], [8.157, 12.45, 0.105], [12.225, 6.234, 13.299], [13.526, 2.111, 9.595], [8.514, 5.582, 12.706], [9.668, 10.433, 6.874], [0.288, 1.407, 0.091]], "S": [[9.887, 5.76, 9.355], [4.409, 0.717, 0.881], [8.76, 10.416, 0.787], [12.442, 7.779, 11.571], [7.109, 1.566, 12.722], [4.373, 0.308, 11.103], [3.883, 8.971, 12.979], [0.339, 8.085, 3.514], [1.402, 8.216, 7.413], [1.052, 0.271, 1.914], [12.946, 0.192, 12.889], [11.591, 9.977, 3.11], [3.353, 11.407, 2.164], [0.039, 4.469, 3.901], [11.344, 13.253, 2.025], [7.852, 13.854, 1.822], [4.053, 13.876, 4.545], [1.852, 1.914, 12.683], [5.112, 12.803, 7.684], [3.013, 3.023, 4.737], [9.737, 13.031, 12.715], [13.463, 3.205, 0.948], [6.216, 12.098, 13.129]], "Se": [[10.495, 3.466, 3.394], [6.958, 3.444, 1.928], [2.001, 12.185, 13.135], [10.24, 2.334, 0.248], [1.296, 10.077, 10.673], [8.602, 10.967, 9.098], [4.336, 10.098, 5.269], [11.182, 1.867, 8.702], [6.463, 4.924, 9.671], [11.536, 12.163, 6.92], [1.6, 6.03, 0.825]], "Te": [[8.091, 12.74, 5.492], [7.116, 6.294, 6.105], [0.1, 3.921, 7.636], [0.587, 11.693, 4.997], [7.713, 8.039, 11.942], [6.076, 7.049, 1.732], [12.447, 1.185, 4.783], [7.612, 0.83, 9.477], [3.363, 1.753, 8.121], [12.112, 4.08, 11.754], [6.637, 2.332, 5.518], [3.491, 6.304, 4.077], [4.353, 4.155, 13.211], [0.147, 9.352, 0.257], [0.527, 13.76, 8.535], [9.962, 6.583, 0.561], [2.39, 5.498, 9.881], [12.148, 11.651, 10.674], [11.605, 8.628, 8.132], [7.944, 9.225, 4.084], [4.963, 8.964, 9.126], [11.242, 6.691, 5.15]]}}, "structure_relaxed_by_dft": {"cubic_cell_side_angstrom": 14.128, "positions_angstrom": {"Ge": [[6.599, 9.846, 1.958], [10.326, 4.363, 5.571], [10.493, 13.118, 9.385], [8.27, 4.027, 7.151], [6.661, 5.035, 0.153], [6.41, 10.976, 6.625], [2.566, 1.062, 5.762], [13.571, 6.936, 1.296], [1.367, 3.766, 2.164], [9.659, 3.969, 10.896], [5.381, 0.11, 13.105], [12.438, 6.135, 9.741], [6.95, 0.24, 7.13], [1.928, 14.127, 11.478], [2.159, 8.336, 1.945], [0.964, 7.95, 12.095], [0.747, 6.53, 5.136], [8.001, 1.699, 0.676], [1.676, 10.513, 8.186], [12.158, 5.412, 3.016], [11.107, 0.059, 14.124], [10.462, 9.576, 10.529], [3.311, 7.262, 8.216], [3.606, 10.844, 11.568], [2.73, 13.26, 1.029], [4.509, 5.952, 6.405], [12.115, 2.979, 6.581], [13.13, 11.56, 2.181], [0.32, 0.036, 6.043], [4.382, 3.45, 6.488], [4.686, 5.563, 11.188], [8.207, 6.643, 3.424], [3.15, 11.915, 4.38], [13.178, 10.831, 8.443], [5.134, 7.914, 11.648], [6.19, 12.792, 9.934], [7.832, 7.174, 9.324], [9.731, 11.257, 3.032], [8.138, 12.48, 0.084], [12.262, 6.201, 13.353], [13.597, 2.213, 9.534], [8.602, 5.57, 12.795], [9.689, 10.62, 7.039], [0.236, 1.41, 0.08]], "S": [[10.004, 5.834, 9.501], [4.365, 0.659, 0.865], [8.734, 10.469, 0.851], [12.612, 7.745, 11.652], [7.081, 1.516, 12.776], [4.314, 0.26, 11.161], [3.939, 9.071, 13.111], [0.256, 8.119, 3.389], [1.457, 8.263, 7.492], [0.995, 0.242, 1.883], [12.956, 0.232, 12.906], [11.653, 10.054, 3.102], [3.26, 11.42, 2.17], [14.097, 4.524, 3.936], [11.351, 13.289, 1.99], [7.847, 13.891, 1.808], [4.016, 13.943, 4.536], [1.814, 1.944, 12.778], [5.253, 12.924, 7.671], [3.039, 3.001, 4.737], [9.746, 13.017, 12.753], [13.482, 3.17, 1.029], [6.201, 12.124, 13.164]], "Se": [[10.487, 3.629, 3.296], [6.964, 3.42, 1.927], [1.955, 12.214, 13.183], [10.234, 2.276, 0.157], [1.389, 10.076, 10.704], [8.707, 11.182, 9.316], [4.472, 10.194, 5.257], [11.275, 1.979, 8.592], [6.557, 4.987, 9.808], [11.615, 12.286, 7.181], [1.608, 6.014, 0.81]], "Te": [[8.213, 12.829, 5.482], [7.119, 6.343, 6.127], [0.197, 3.91, 7.514], [0.603, 11.752, 5.017], [7.734, 8.04, 12.052], [5.97, 7.063, 1.706], [12.532, 1.165, 4.731], [7.648, 0.949, 9.474], [3.379, 1.747, 8.175], [12.296, 4.065, 11.803], [6.7, 2.411, 5.53], [3.342, 6.355, 4.181], [4.419, 4.164, 13.308], [0.099, 9.348, 0.195], [0.53, 13.875, 8.619], [10.051, 6.699, 0.546], [2.439, 5.465, 9.925], [12.354, 11.532, 10.866], [11.601, 8.67, 8.205], [8.085, 9.246, 4.153], [5.073, 8.977, 9.222], [11.233, 6.8, 5.068]]}}, "run_times": ["melt and quench on a learned NEP in LAMMPS, and an anneal on PET-MAD-S 1.6, 6 runs (100 atoms): 1,061 to 1,285 s each on 4 vCPUs (AMD EPYC).", "r²SCAN+rVV10 relaxation in VASP, 6 runs (100 atoms): 367 to 981 s each on 16 vCPUs (AMD EPYC, Intel Xeon).", "r²SCAN response to a field in VASP, with no result: 70 s on 16 vCPUs (AMD EPYC).", "r²SCAN+rVV10 elastic constants in VASP, 6 runs (100 atoms): 607 to 1,147 s each on 16 vCPUs (AMD EPYC, Intel Xeon).", "HSE06 levels in VASP, 4 runs (100 atoms): 148 to 304 s each on 16 vCPUs (AMD EPYC, Intel Xeon).", "r²SCAN optical spectrum in VASP, 4 runs (100 atoms): 349 to 704 s each on 16 vCPUs (AMD EPYC, Intel Xeon).", "r²SCAN response to a field in VASP, 3 runs (100 atoms): 2,184 to 3,072 s each on 16 vCPUs (AMD EPYC, Intel Xeon).", "r²SCAN+rVV10 force constants in VASP, 3 runs (100 atoms): 460 to 693 s each on 16 vCPUs (AMD EPYC, Intel Xeon)."]}